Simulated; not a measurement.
{"formula": "K2TeO3", "space_group": "P-3", "property": "point defect", "of": {"defect": "interstitial O"}, "method": {"name": "DD-RSH-CAM supercell at one k-point, with the atoms held where r²SCAN left them after a search in PBEsol, and corrected for its size", "program": "VASP 6.6.1, with our DFT code for the band gap and the permittivities, and pydefect 0.10.1 for the correction"}, "notes": ["Charges from 0 to −2 were calculated, in a supercell of 72 atoms whose images lie 10.9 Å apart. There, at one mean-value k-point, away from Γ, VASP relaxed nine defect structures with PBEsol, and then, with r²SCAN, the best at each charge that the defect held. A relaxation stops, often at its first step in the second functional, once it is predicted to gain under 4 meV more in the first or 8 meV in the second, and that gain is counted. One that runs out of steps may have up to 50 meV left. The size correction (after Kumagai and Oba) uses a static permittivity of 5.6 to 7.1 by axis.", "VASP then ran DD-RSH-CAM on four of the defect's structures and on the perfect cell, with the atoms held. Those are the states that were stable in r²SCAN or might become so, and the hybrid hasn't tested any other charge. The valence-band top is the perfect cell's highest level, moved by r²SCAN's step from its k-point to the true top, and the gap of 6.8 eV is DD-RSH-CAM's by our DFT code. These values leave out spin–orbit coupling, which hardly changes the ground state's gap. DD-RSH-CAM's share of exact exchange falls from 100% at short range to 37% at long range, which is the inverse of the crystal's electronic permittivity, and is half way between at 0.4 Å.", "Each charge's spin was chosen at a k-point that splits degenerate levels, and in PBEsol unless another came close there, so a higher one may be the true one. Only its likeliest places were calculated, so a lower one may have been missed. Only the nearest neighbours are listed, so longer bonds may be left out.", "The remaining notes are on the crystal's structure and ground state.", "The gap in r²SCAN is typically 20 to 30% too narrow, by our tests."], "caution": "Some of these results are doubtful; see the notes after them.", "values": {"host_band_gap_eV": 6.8, "stable_charges": [0, -1, -2], "further_charges_may_be_stable": true, "transition_levels": [{"charges": "0/-1", "above_valence_band_eV": 4.75, "below_conduction_band_eV": 2.05}, {"charges": "-1/-2", "above_valence_band_eV": 4.85, "below_conduction_band_eV": 1.95}]}, "structure": {"cell": {"a": 6.293, "c": 7.045}, "sites": [["K", "1a", 0, 0, 0], ["K", "1b", 0, 0, 0.5], ["K", "2d", "1/3", "2/3", 0.1211], ["Te", "2d", "1/3", "2/3", 0.6419], ["O", "6g", 0.1058, 0.3792, 0.7635]], "relaxed_in": "r²SCAN", "starting_structure": "a measured one from the Crystallography Open Database"}, "ground_state": {"method": "r²SCAN", "program": "our DFT code", "energy_above_hull_meV_per_atom": 0, "magnetic_order": "none"}, "notes_on_the_results": {"notes": ["As the Fermi level rises through the gap, the defect's charge goes from 0 to −1, then −2. (0/−1) lies 4.75 eV above the valence-band top and 2.05 eV below the conduction-band bottom. (−1/−2) lies 4.85 eV above the valence-band top and 1.95 eV below the conduction-band bottom. No positive state was found to be stable in the gap.", "Counting from the valence-band top, the study from r²SCAN's energies, in HSE06's gap of 4.8 eV, has (0/−1) unsettled at 2.63 eV; (−1/−2) at 3.67 eV. That puts (−1/−2) 1.09 eV below HSE06's conduction-band bottom. That study's energy at a charge of −1 isn't plain r²SCAN's, whose self-interaction tends to spread a carrier. The trapped hole's energy is taken from its orbital, as calculated in the same structure without that carrier.", "At a charge of −2, it has 2 Te at 2.17 Å and 4 K at 2.77 to 2.92 Å. At a charge of −1, with one unpaired electron and 87% of the atoms' spin on two O and one Te, it has 2 Te at 1.97 to 2.36 Å and 1 K at 2.81 Å. At a charge of 0, it has 1 Te at 1.81 Å and 1 K at 2.58 Å.", "At a charge of 0, DD-RSH-CAM leaves a force of 1.7 eV/Å, net of any in the perfect cell, on an atom, so that state might gain up to some tenths of an eV by relaxing. With self-interaction taken out, the study in r²SCAN traps a hole 3.67 eV from the valence-band top, at a charge of −1. Methods can differ by half an eV or more on such a carrier, even on one structure.", "No run was made at a positive charge, since the search stops where PBEsol shows no level of the defect's own for more holes, so such a state isn't ruled out.", "The charge −1 is stable by only 0.05 eV, which is within this method's error, so it may not be stable at all. In our tests on nine oxides of Zn, Cd or main-group metals, DD-RSH-CAM's gap was always wider than the measured one, by 0.7 eV on average. So this gap may be too wide, and levels may lie nearer one edge or both than is given.", "Another form of this crystal is 3 meV per atom lower, so this one may be unstable to a distortion that this supercell can't hold."], "on_the_method": {"known_error": "This sort of defect wasn't checked systematically, but donors' levels deeper than 0.1 eV were 0.4 eV from measured ones on average, and anion vacancies' 0.2 eV."}}, "run_times": {"this_property": ["Our DFT code, r²SCAN DFPT permittivity and Born charges with their ground state (12 atoms, 4×4×4 k-mesh, further k-points of its own for the field's response): 9 s on 16 vCPUs (AMD EPYC).", "Our DFT code, RPA@r²SCAN dielectric matrix at one q-point with its ground state (12 atoms, 3 k-points, 1,008 empty bands, 150 eV screening cutoff): 19 s on 16 vCPUs (Intel Xeon).", "Our DFT code, DD-RSH-CAM single point (12 atoms, 3×3×3 k-mesh): 51 s on 16 vCPUs (Intel Xeon).", "Our DFT code, DD-RSH-CAM's screened stand-in single point with band energies (12 atoms, 3×3×3 k-mesh, bands at 3 k-points): 97 s on 16 vCPUs (Intel Xeon).", "Our DFT code, r²SCAN single point (12 atoms, 4×4×4 k-mesh): 8 s on 4 vCPUs (AMD EPYC).", "Our DFT code, HSE06 single point with band energies (12 atoms, 3×3×3 k-mesh, bands at 3 k-points): 43 s on 16 vCPUs (AMD EPYC).", "Our DFT code, r²SCAN single point with band energies (12 atoms, 81 k-points, bands at 4 k-points): 9 s on 4 vCPUs (AMD EPYC).", "Our DFT code, r²SCAN DFPT Γ-point phonons, permittivity and Born charges with their ground state (12 atoms, 4×4×4 k-mesh, further k-points of its own for the field's response): 24 s on 16 vCPUs (AMD EPYC).", "pydefect, finite-size charge corrections, 18 runs: 2 to 4 s each on 4 vCPUs, summing to 43 s.", "Its runs, timed or not, include those on the perfect crystal, and the semilocal search for the defect's structures."]}}